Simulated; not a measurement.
{"formula": "PtAlIrO6", "space_group": "P-31c", "property": "magnetic ground state among collinear orders", "method": {"name": "r²SCAN", "program": "The DFT code, and the DFT code for spin–orbit coupling, in r²SCAN's locally collinear form", "known_error": "On oxides and halides that come out as metals without a U in our tests, it told rightly whether a magnet has a net moment or is an antiferromagnet in 25 of 44, and gave moments to 32 of 38 that have no magnetic order. Its competing phases and elements may have used any of our builds. Put on one zero, their energies agreed within 0.13 meV per atom in nine of ten, but about one magnetic run in fifty ended in another state."}, "notes": ["The moments are spins alone, and a site's is that within a sphere whose radius is about 0.4 of its atom's shortest bond. That holds only a third to three quarters of a 4d or 5d ion's spin.", "The values with spin–orbit coupling rest on a further run, with no atom moved and the spins started along c. All the others leave it out.", "Without a U, r²SCAN can turn an insulating oxide or halide with moments into a metal.", "The magnetic orders were compared without spin–orbit coupling, which is strong on Ir, and can change which is lowest.", "r²SCAN can give a metal moments that are too large, or that the real one lacks, and can choose the wrong order."], "caution": "Some of these results are doubtful; see the notes after them.", "values": {"magnetic_order": "ferromagnetic", "kind_of_order_is_decided_in_this_method": true, "net_moment_μB_per_formula_unit": 2.0, "magnetisation_T": 0.26, "site_moments_μB": {"Pt": 0.09, "Ir": 0.66, "O": 0.15}, "spin_polarisation_at_fermi_level_percent": -94, "whole_band_gap_of_the_insulating_spin_eV": 1.32, "with_spin_orbit": {"sizes_of_spin_moments_μB": {"Ir": 0.53}, "net_spin_moment_μB_per_formula_unit": 1.56}, "without_it_on_the_same_k_points": {"sizes_of_spin_moments_μB": {"Ir": 0.67}, "net_spin_moment_μB_per_formula_unit": 2.0}, "list_of_orders": [{"order": "parallel spins", "energy_meV_per_magnetic_atom": 0}, {"order": "spins opposed in 2/3 of the Ir–Ir pairs at 4.94 Å and 2/3 at 5.10 Å", "energy_meV_per_magnetic_atom": 15.5}, {"order": "spins opposed in none of the Ir–Ir pairs at 4.94 Å and half at 5.10 Å", "energy_meV_per_magnetic_atom": 24}, {"order": "spins opposed in none of the Ir–Ir pairs at 4.94 Å and all at 5.10 Å", "energy_meV_per_magnetic_atom": 38}]}, "structure": {"cell": {"a": 4.941, "c": 8.453}, "sites": [["Pt", "2b", 0, 0, 0], ["Al", "2c", "1/3", "2/3", 0.25], ["Ir", "2d", "2/3", "1/3", 0.25], ["O", "12i", 0.0119, 0.3519, 0.1283]], "relaxed_in": "r²SCAN", "starting_structure": "a calculated one from the Alexandria database"}, "ground_state": {"method": "r²SCAN", "program": "The DFT code, and the DFT code for spin–orbit coupling, in r²SCAN's locally collinear form", "energy_above_hull_meV_per_atom": 84}, "notes_on_the_results": {"notes": ["By their coarse meshes of k-points, the list's energies can be several meV off.", "The polarisation is averaged over about 0.1 eV, and is negative since it favours the minority spin.", "This is the lowest state found from 13 collinear starts. The list's distances and energies, per Ir, are from rougher runs with fewer k-points, on the structure relaxed from parallel spins. With the two compared states relaxed and with the full k-points, the best other state lies 14.7 meV per Ir higher. The list leaves out further states, from +38 up.", "The Ir ions lie on a symmetry axis and, by a rough count from the net moment, may have their d level partly filled. Uniform strains that split it led to no clearly lower state, but no run started from a Jahn–Teller distortion that alternates from ion to ion. So r²SCAN could have missed a gap that needs such a distortion, or an order of the orbitals or charges.", "It is a half-metal, with its gap in the majority spin. The polarisation's average reaches an edge of that gap, so the polarisation isn't a half-metal's 100% in the other spin, and the crystal may only be near one.", "Spin–orbit coupling takes the ground state's density of states at the Fermi level from 0.33 to 0.25 per eV per atom.", "The run with the coupling was started afresh, and also from larger moments. The starts ended within 0.1 meV per atom of each other, and the first is given.", "With spin–orbit coupling, Ir's spin density can point many ways within each atom, and r²SCAN has no unique form for that. The run with it takes the locally collinear form, which follows the spin's direction at each point. The gap and Ir's spin can depend strongly on that choice, and on the code. The projected form, which is the DFT code's default and takes only the spin along one axis, tends to give narrower gaps, and the multicollinear form wider ones. None is known to be the most accurate.", "The integral of the spin density's size, whatever its direction, is 1.63 μB per formula unit with the coupling and 2.08 without it."]}}